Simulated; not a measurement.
{"formula": "As2Se2S", "space_group": "R3m", "property": "lattice thermal conductivity", "of": {"temperature_K": 300}, "method": {"name": "harmonic phonons by finite displacements in r²SCAN+rVV10", "program": "Our DFT code for the forces and phonopy 4.13 for the interpolation, with our own scripts for the force constants and sums", "known_error": "In our tests of r²SCAN, 11 of 136 crystals with a measured structure had an imaginary mode, and in 7 crystals whose lowest mode was at 20i to 73i cm⁻¹, VASP's lay within 9 cm⁻¹ of it."}, "notes": ["Wavevectors q are in the reciprocal axes of the conventional cell."], "caution": "Some of these results are doubtful; see the notes after them.", "structure": {"cell": {"a": 3.719, "c": 27.732}, "sites": [["As", "3a", 0, 0, 0], ["As", "3a", 0, 0, 0.2053], ["Se", "3a", 0, 0, 0.3865], ["Se", "3a", 0, 0, 0.602], ["S", "3a", 0, 0, 0.8248]], "relaxed_in": "r²SCAN+rVV10", "starting_structure": "a calculated one from the Open Quantum Materials Database"}, "values": {"conductivity_W_per_m_K": null}, "ground_state": {"method": "r²SCAN+rVV10", "program": "our DFT code", "energy_above_hull_meV_per_atom": 79, "magnetic_order": "none"}, "notes_on_the_results": {"notes": ["No conductivity was calculated, since the Boltzmann equation needs every phonon to be real.", "There are imaginary modes at 4 of the 4 wavevectors that were calculated. The lowest calculated mode is 82i cm⁻¹ at q = (1/2, 0, 1/2). It has 73% of its kinetic energy on As and 19% on S, and moves the atoms mostly perpendicular to c. As moves furthest. So the crystal would distort at 0 K, unless zero-point motion prevents it. Heat can make such a structure stable, which harmonic phonons can't show.", "The remaining notes are on the crystal's structure and ground state.", "Another structure of this formula, one from our own calculations in space group P1, lies 77 meV per atom below the crystal.", "At its size, the gap in r²SCAN+rVV10 is typically 20 to 40% too narrow, by our tests, and can be under half the real one."]}, "run_times": {"this_property": ["Our DFT code, r²SCAN+rVV10 single point (5 atoms, 784 k-points): 21 s on 4 vCPUs (AMD EPYC).", "Our DFT code, r²SCAN+rVV10 single point, 35 runs: from 16 s (5 atoms, 784 k-points) to 34 s (10 atoms, 392 k-points) on 16 vCPUs, summing to 15 min.", "Our DFT code, r²SCAN DFPT permittivity and Born charges with their ground state (5 atoms, 338 k-points, 1,728-point k-mesh for the density and further k-points of its own for the field's response): 39 s on 16 vCPUs (AMD EPYC).", "phonopy, phonon spectrum and thermal properties from given force constants (5 atoms): 2 s on 4 vCPUs (AMD EPYC).", "phonopy, phonon density of states from given force constants (5 atoms): 2 s on 4 vCPUs (AMD EPYC).", "Together these used 4.2 vCPU-hours."]}}